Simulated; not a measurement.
{"formula": "Ti3MoC4", "space_group": "I4/mmm", "property": "electric field gradients and quadrupole couplings", "method": {"name": "r²SCAN", "program": "dft", "known_error": "In our tests on 74 crystals, 83 quadrupole couplings of various elements lay typically 10% from the measured ones, and within 25% four times in five, though small ones can be far off."}, "notes": ["The gradients are for atoms at rest. Vzz is the tensor's principal value of largest size. A coupling is the size of eQVzz/h, for the isotope's tabulated quadrupole moment Q (Stone, IAEA, INDC(NDS)-0833, 2021). A site's number counts its element's sites in the structure's order."], "caution": "Some of these results are doubtful; see the notes after them.", "values": {"sites": {"Ti1": {"Vzz_1e21_V_per_m2": -1.32, "asymmetry": 0.0, "Vzz_axis": "along c (towards a neighbouring C)", "isotope": "49Ti", "quadrupole_coupling_size_MHz": 7.87, "highest_NQR_line_MHz": 1.69}, "Ti2": {"Vzz_1e21_V_per_m2": 1.31, "asymmetry": 0.0, "Vzz_axis": "along c (towards a neighbouring C)", "isotope": "49Ti", "quadrupole_coupling_size_MHz": 7.81, "highest_NQR_line_MHz": 1.67}, "Mo": {"Vzz_1e21_V_per_m2": null}, "C1": {"Vzz_1e21_V_per_m2": -0.19, "asymmetry": 0.53}, "C2": {"Vzz_1e21_V_per_m2": 0.1, "asymmetry": 0.0}}}, "structure": {"cell": {"a": 4.319, "c": 8.671}, "sites": [["Ti", "2a", 0, 0, 0], ["Ti", "4d", 0, 0.5, 0.25], ["Mo", "2b", 0, 0, 0.5], ["C", "4c", 0, 0.5, 0], ["C", "4e", 0, 0, 0.2469]], "relaxed_in": "r²SCAN", "starting_structure": "a calculated one from the Alexandria database"}, "ground_state": {"method": "r²SCAN", "program": "dft", "energy_above_hull_meV_per_atom": 42, "magnetic_order": "none"}, "notes_on_the_results": {"notes": ["In 10²¹ V/m², Vzz comes out as −0.14 (asymmetry 0.00) at Mo. That isn't given as a value, since it changes much with the k-points.", "At C1 and C2, a coarser mesh of k-points may change the gradient by up to a quarter, or by 0.04 × 10²¹ V/m² where it is small."]}, "run_times": {"this_property": ["r²SCAN single point with electric field gradients (8 atoms, 4,800 k-points): 11 s on 16 vCPUs (AMD EPYC).", "r²SCAN single point with electric field gradients (8 atoms, 2,304 k-points): 14 s on 4 vCPUs (AMD EPYC).", "Together these used 3.9 vCPU-minutes."]}}